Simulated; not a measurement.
{"formula": "LaYCuAg", "space_group": "F-43m", "property": "relaxed structure and formation energy", "method": {"name": "r²SCAN", "program": "dft", "known_error": "On alloys and other crystals with few anions or none in our tests, it missed measured formation enthalpies by 0.05 eV per atom and volumes by 1.5% on average. Its competing phases and elements may have used any of our builds. Put on one zero, their energies agreed within 0.13 meV per atom in nine of ten, but about one magnetic run in fifty ended in another state."}, "notes": ["A learned potential took the relaxation's first steps, and DFT finished it. No distortion of lower symmetry was looked for, except any that an order of spins or orbitals brings, so the crystal may be unstable against one.", "The hull is built from a list of measured and predicted phases of these elements, in the same method. Most of those were relaxed by a learned potential and then loosely by DFT, which in a few left the potential's cell as it was.", "In our tests the cohesive energies of 22 transition metals missed by 0.4 eV per atom on average, and a compound carries its elements' errors in proportion.", "The states at the Fermi level are averaged over about 0.1 eV.", "The formation energy is relative to double hcp La, hcp Y (ferromagnetic in r²SCAN, unlike the real metal; the moments lower that metal by about 40 meV per Y atom), fcc Cu and fcc Ag.", "Our list of phases has no other structure of this formula, so none was compared."], "structure": {"cell": {"a": 7.307}, "sites": [["La", "4a", 0, 0, 0], ["Y", "4b", 0.5, 0.5, 0.5], ["Cu", "4c", 0.25, 0.25, 0.25], ["Ag", "4d", 0.75, 0.75, 0.75]], "relaxed_in": "r²SCAN", "before_relaxation": {"source": "a calculated one from the Alexandria database", "space_group": "F-43m", "cell": {"a": 7.346}, "sites": [["La", "4a", 0, 0, 0], ["Y", "4b", 0.5, 0.5, 0.5], ["Cu", "4c", 0.25, 0.25, 0.25], ["Ag", "4d", 0.75, 0.75, 0.75]]}}, "values": {"formation_energy_eV_per_atom": -0.189, "energy_above_hull_meV_per_atom": 67, "cohesive_energy_eV_per_atom": 3.89, "band_gap_eV": 0.0, "states_at_fermi_level_per_eV_per_atom": 0.65, "unenhanced_sommerfeld_coefficient_mJ_per_K2_per_mol_of_atoms": 1.53, "density_g_per_cm3": 6.8, "volume_Å3_per_atom": 24.38, "magnetic_order": "none", "dimensions_of_bonding": 3, "is_polar": false, "nearest_neighbours_Å": {"La–Ag": 3.16, "La–Cu": 3.16, "Y–Cu": 3.16}, "neighbours": {"La": "4 Cu at 3.16 Å, 4 Ag at 3.16 Å and 6 Y at 3.65 Å", "Y": "4 Cu at 3.16 Å, 4 Ag at 3.16 Å and 6 La at 3.65 Å", "Cu": "4 La at 3.16 Å, 4 Y at 3.16 Å and 6 Ag at 3.65 Å", "Ag": "4 La at 3.16 Å, 4 Y at 3.16 Å and 6 Cu at 3.65 Å"}, "lowest_mixture_of_other_formulas": [{"formula": "YCu", "space_group": "Pnma", "share_of_atoms": 0.5, "formation_energy_eV_per_atom": -0.242, "structure_is_from": "the Materials Project"}, {"formula": "LaAg", "space_group": "Pnma", "share_of_atoms": 0.5, "formation_energy_eV_per_atom": -0.268, "structure_is_by_analogy": true}], "energy_above_that_mixture_meV_per_atom": 67}, "notes_on_the_results": {"notes": ["No lower state came from starting with parallel or opposed spins."]}, "run_times": {"relaxation_and_ground_state": ["The learned potential PET-MAD, first guess at the structure, which DFT may not use (4 atoms): 11 s on 4 vCPUs (AMD EPYC).", "r²SCAN single point, 9 runs: from 7 s (4 atoms, 7×7×7 k-mesh, spin-polarised, light settings) to 42 s (8 atoms, 216 k-points, spin-polarised, light settings) on 4 vCPUs (Intel Xeon), summing to 2.5 min.", "r²SCAN relaxation, 2 runs (4 atoms, 4 steps): 11 s (7×7×7 k-mesh) and 25 s (13×13×13 k-mesh) on 4 vCPUs (Intel Xeon).", "r²SCAN single point with band energies (4 atoms, 8×8×8 k-mesh, bands at 96 k-points): 13 s on 4 vCPUs (Intel Xeon).", "Together these used 14 vCPU-minutes."]}}